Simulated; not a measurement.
{"formula": "ZrSnO4", "space_group": "I-4m2", "property": "barrier to an atom's migration", "of": {"atom": "O", "mechanism": "interstitial", "path": "the easiest"}, "method": {"name": "r²SCAN in a supercell, on paths from nudged elastic bands in the learned potential PET-MAD", "program": "The DFT code, with UPET 0.3.1 and ASE 3.30 for the paths", "known_error": "For insulators' own interstitials we have compared only four barriers with measurements, and plain r²SCAN was 0.2 to 0.4 eV too low for F in three fluorites, and 0.06 for Ag in AgBr; the highest of those barriers is about 1.0 eV."}, "notes": ["The barrier is the least energy, above the lowest form of one isolated interstitial, at which the hops that were found join into an endless path. The energy to make the interstitial, its binding to other defects, and zero-point motion are left out.", "The supercell has 54 atoms and repeats every 10.0 Å, with the crystal's lattice held. The supercell is neutral, but its interstitial may pass charge to the crystal's bands, and a real one may be charged.", "The potential's own figures, the hops' lengths, the neighbours at the saddle and the size corrections come from structures that the learned potential PET-MAD relaxed and DFT didn't. The potential was trained on r²SCAN.", "Each energy has its own size correction, for the strain between the defect and its periodic copies, which the potential finds in a cell of 324 atoms.", "For such a defect a potential can be much farther from DFT than for a simple ion in a salt.", "An element's sites are numbered in the order in which the structure lists them.", "The search follows a limited number of forms and hops, and can miss a lower path.", "Fixed settings of the search for hops, unless a run says otherwise: BFGS relaxes the defect's forms to 0.015 eV/Å or for 150 steps, whichever comes first. Each hop is first relaxed halfway along, in up to 5 of the roomiest ways past the atoms in between. Only hops that may bear on a barrier, and a few more, get a band, by one of those ways. Another way gets one only if its middle lies below that band's top, so a lower way can be missed. A band starts with 5 to 9 images between its ends, and has springs of 1 eV/Å² and the improved tangent. FIRE moves it to 0.3 eV/Å or for 25 steps, and then, with its top image climbing and looser limits for the others, to 0.04 eV/Å or for 80 steps. A band that passes a resting place is split there. A top image that hasn't settled is then moved on its own, by BFGS. A hop is given up if its ends relax to other places, if over 0.12 eV/Å is left on its top image, or if an atom jumps over 2.2 Å between images. In a larger cell BFGS relaxes each form and saddle to 0.01 eV/Å or for 110 steps, with a saddle kept from moving along its unstable mode, or along its band if none is found. It counts as lost there if its fastest atom's distance to one of its 4 nearest neighbours changes by over 0.3 Å. Any band still running 120 minutes into the search is stopped, and so is any relaxation at 180 minutes.", "Fixed settings of the denser bands in PET-MAD: up to 12 hops that still have no saddle, and may decide the easiest path or the barrier that was asked for, get such bands from two starts, and keep the lower. Those have 7 to 35 images between their ends, whatever number the run has set, and springs of 5 eV/Å². FIRE moves them whole for up to 250 steps, and only then do their top images climb, by BFGS. They are given up 220 minutes into the search, and in this potential the search's other two limits on time are 180 minutes longer than usual.", "Fixed settings of DFT's correction of a hop: it takes up to 10 quasi-Newton steps, which start from the potential's force constants and move no atom over 0.2 Å. They end once the next is predicted to change the energy by under 0.02 eV, or 0.06 after the last that is allowed, and that change is added. A saddle whose first forces reach 0.15 eV/Å (rms) is also tested by a step off it, if any step is left.", "The values leave out spin–orbit coupling.", "The remaining notes are on the crystal's structure and ground state.", "The gap in r²SCAN is typically 20 to 30% too narrow, by our tests."], "caution": "The crystal's structure or ground state is in some doubt; see the notes after the results.", "structure": {"cell": {"a": 3.969, "c": 10.718}, "sites": [["Zr", "2a", 0, 0, 0], ["Sn", "2c", 0, 0.5, 0.25], ["O", "4e", 0, 0, 0.2027], ["O", "4f", 0, 0.5, 0.0541]], "relaxed_in": "r²SCAN", "starting_structure": "a calculated one from the Alexandria database"}, "values": {"barrier_eV": 1.24, "path_crosses_the_crystal": "along a, or along a like direction in a separate row", "hops_calculated_in_DFT": [{"between": "form A and form B", "atoms_move_in_step": false, "atoms_move_by_Å": [2.57, 0.77, 0.76], "saddle_above_the_lowest_form_eV": 1.24}, {"between": "form B and form B", "atoms_move_in_step": false, "atoms_move_by_Å": [2.56, 0.77], "saddle_above_the_lowest_form_eV": 1.24}, {"between": "form A and form A", "atoms_move_by_Å": [2.01, 0.76, 0.76], "saddle_above_the_lowest_form_eV": 1.24}, {"between": "form A and form C", "atoms_move_by_Å": [2.43, 0.76], "saddle_above_the_lowest_form_eV": 1.41}, {"between": "form B and form C", "atoms_move_by_Å": [2.39, 0.77], "saddle_above_the_lowest_form_eV": 1.41}, {"between": "form A and form A", "atoms_move_in_step": false, "atoms_move_by_Å": [2.46, 0.76, 0.76], "saddle_above_the_lowest_form_eV": 1.62}], "energy_above_the_lowest_form_eV": {"form A": 0.0, "form B": 0.0}, "neighbours_of_the_atom_that_moves_farthest": {"at_the_limiting_saddle": "1 Zr at 1.98 Å and 2 O at 1.86 to 1.90 Å", "nearest_other_atom_there": "O at 2.84 Å", "nearest_Zr_there_had_they_not_moved": "1.89 Å"}, "size_correction_in_the_barrier_eV": -0.06, "by_the_learned_potential_alone": {"barrier_eV": 1.46, "energies_along_the_limiting_hop_without_size_correction_eV": [0.0, 0.4, 1.52, 0.42, 0.03, 0.02, 0.0], "limiting_hop_bows_by_Å": 0.0}}, "ground_state": {"method": "r²SCAN", "program": "dft", "energy_above_hull_meV_per_atom": 86, "magnetic_order": "none"}, "notes_on_the_results": {"notes": ["As the potential relaxes it, without DFT, the interstitial can rest in several forms. Form A is a pair of O atoms 1.51 Å apart, in place of one on a site of O2. Form B, which is as low, is at (0.19, 0.50, 0.04), with 2 Zr at 2.20 Å and 1 O at 1.51 Å. Form C, which is 0.40 eV higher, is at (0.31, 0.00, 0.16), with 1 Zr at 2.09 Å and 1 O at 1.48 Å.", "For the lowest interstitial, the limiting saddle, the other form and 3 of the other saddles, DFT's energy is that of a structure which the potential relaxed and DFT didn't, since DFT's forces on it were already small.", "The interstitial and the saddle were both started with a spin, and ended with none.", "On the potential's interstitial and saddle, r²SCAN found forces of 0.07 eV/Å (rms), for which the change from relaxing, under 0.02 eV, was only estimated.", "Of 21 candidate hops, the potential has a finished band for 14. The search dropped 5 of the 21 beforehand, for lying over about 5 eV halfway or for sliding to another resting place. With no correction for the cell's size, it has the limiting hop's top at 1.52 eV. The lowest hops that this calculation left to the potential are one from form C to form C, in which 2 atoms move together, by 1.34 and 1.34 Å, with its top at 0.52 eV; one from form C to form C, of 1.47 Å along a, at 1.88 eV; one from form C to form C, of 2.22 Å along ⟨111⟩, at 1.93 eV. Those with no finished band include one from form B to form B, in which 2 atoms move, by 0.77 and 0.77 Å, whose roughly relaxed middle lies at 0.00 eV.", "By the potential alone, on structures that it relaxed and with its size corrections, joining hops into one network in the ab plane takes 0.01 eV more than its own easiest path.", "No barrier is given for all three directions, since one candidate hop's saddle wasn't reached or wasn't sought, and the learned potential's rough energy halfway along it, 0.20 eV in this supercell, leaves open that this hop gives a lower path, once 0.05 eV is allowed for that energy's error.", "In the supercell the potential has 1.52 eV for the saddle that limits its own easiest path, and on the same structures, with no atom moved, a second potential, PET-OMat, has 1.08 eV.", "The remaining notes are on the crystal's structure and ground state.", "Another structure of this formula, one from Alexandria in space group Cmmm, lies 44 meV per atom below the crystal."]}, "run_times": {"this_property": ["The learned potential PET-MAD, relaxations and nudged elastic bands for an interstitial's hops, then single points of the smaller cell in PET-OMat (55 atoms, at least 14 paths, minima and saddles relaxed again with 325 atoms): 2.1 h on 16 vCPUs (Intel Xeon).", "The learned potential PET-MAD, finite-difference Hessian to precondition DFT's steps, 8 runs (55 atoms): 37 to 64 s each on 4 vCPUs (AMD EPYC), summing to 6.8 min.", "r²SCAN single point, 10 runs (55 atoms, 1 k-point, spin-polarised): 12 to 49 s each on 4 vCPUs, summing to 6.0 min.", "Together these used 34 vCPU-hours."]}}